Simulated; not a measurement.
{"formula": "Na3CoO3", "space_group": "P-1", "property": "surface energy and band edges", "of": {"face": "(1 0 0)", "termination": "Na, with Na at 0.46 Å and 2 O at 1.08 Å beneath it as cut"}, "method": {"name": "r²SCAN+U (U = 2.3 eV on Co) on a slab, with HSE06 for the band edges that are marked so", "program": "dft", "known_error": "Magnets with a gap are untested, and on ten faces of other crystals ionisation energies were on average 0.8 eV too low in r²SCAN and 0.4 eV off in HSE06, and up to 1.7 and 1.1 too low. No slab in those tests had a U."}, "notes": ["The slab was started in the crystal's magnetic order, and no other was tried at the face.", "The moments are sizes, for each element's outermost atoms, however deep those lie. Each is within a sphere whose radius is about 0.4 of its atom's shortest bond, so a change in that bond at the face changes the value by that alone.", "The cut breaks 17.9 Na–O (2.28 to 2.56 Å) bonds per nm², for the two new faces together.", "In the slab's middle, the orbitals that have a U started from the crystal's own filling. Near its faces they went on from a thinner slab's, which had started from that too. The free atoms were slightly shaken. The outer ions' other fillings weren't searched, and one may lie lower.", "The slab is bare and stoichiometric. A learned potential (PET-OMat) chose its cut and starting positions, from which r²SCAN+U relaxed it, with its middle held. A reconstruction may have been missed.", "The remaining notes are on the crystal's structure and ground state.", "In our tests on oxides, the gap in r²SCAN with a U missed measured ones by 0.5 eV on average, and was about as often too wide as too narrow.", "r²SCAN+U can choose the wrong magnetic order, or give one to a crystal that really has none."], "caution": "Some of these results are doubtful; see the notes after them.", "values": {"surface_energy_J_per_m2": 0.56, "ionisation_energy_eV": 3.0, "electron_affinity_eV": 0.79, "ionisation_energy_hse06_eV": 3.78, "electron_affinity_hse06_eV": 0.28, "gap_at_face_eV": 2.21, "tensile_surface_stress_averaged_over_directions_N_per_m": -0.1, "outer_atoms_move_out_from_slab_middle_A": {"Na": -0.19}, "moment_within_spheres_of_topmost_atoms_μB": {"Co": 2.75}, "their_moment_within_spheres_in_the_crystal_μB": {"Co": 2.75}}, "structure": {"cell": {"a": 5.69, "b": 5.878, "c": 6.325, "alpha": 64.38, "beta": 89.37, "gamma": 85.55}, "sites": [["Na", "2i", 0.0632, 0.245, 0.2561], ["Na", "2i", 0.357, 0.7293, 0.0201], ["Na", "2i", 0.4385, 0.7315, 0.5549], ["Co", "2i", 0.1404, 0.3086, 0.6905], ["O", "2i", 0.1945, 0.5758, 0.374], ["O", "2i", 0.2421, 0.0292, 0.6554], ["O", "2i", 0.2534, 0.4069, 0.8999]], "relaxed_in": "r²SCAN+U (U = 2.3 eV on Co)", "starting_structure": "a measured one from the Crystallography Open Database", "slab": {"atoms": 84, "thickness_A": 17.0, "surface_cell": {"a": 6.51, "b": 10.33, "gamma": 94.7}}}, "ground_state": {"method": "r²SCAN+U", "program": "dft", "energy_above_hull_meV_per_atom": 0, "magnetic_order": "antiferromagnetic"}, "notes_on_the_results": {"notes": ["In HSE06 the crystal and the slab may have their open shells in different states, so its band edges are less sure.", "Another cut of this face gives 0.68 J/m².", "The remaining notes are on the crystal's structure and ground state.", "Learned potentials relaxed some other structures of this formula and put them higher, and DFT didn't calculate them, so one may still be lower."]}, "run_times": {"this_property": ["The learned potential PET-OMat, first guess at the structure, which DFT may not use (28 atoms): 16 s on 4 vCPUs (AMD EPYC).", "The learned potential PET-OMat, screening and relaxations of candidate slabs, 6 runs: from 8 s (at most 96 atoms) to 12 min (at most 200 atoms, 7 faces) on 16 vCPUs (AMD EPYC), summing to 29 min.", "r²SCAN+U relaxation in a fixed cell, 12 runs (spin-polarised): from 42 s (28 atoms, 40 k-points, 5 steps) to 8.8 min (168 atoms, 4 k-points, cell with vacuum, 5 steps) on 16 vCPUs (AMD EPYC), summing to 25 min.", "r²SCAN+U relaxation in a fixed cell (252 atoms, 4 k-points, spin-polarised, cell with vacuum, 6 steps): 10 min on 32 vCPUs (AMD EPYC).", "r²SCAN+U single point, 18 runs (spin-polarised): from 11 s (28 atoms, 40 k-points) to 8.6 min (252 atoms, 4 k-points, cell with vacuum) on 16 vCPUs (AMD EPYC), summing to 24 min.", "r²SCAN+U single point with band energies, 6 runs (spin-polarised): from 9 s (28 atoms, 24 k-points, bands at 1 k-point) to 29 min (252 atoms, 4 k-points, bands at 14 k-points, cell with vacuum) on 16 vCPUs (AMD EPYC), summing to 44 min.", "HSE06 single point with band energies (28 atoms, 24 k-points, bands at 2 k-points, spin-polarised): 60 s on 16 vCPUs (AMD EPYC).", "HSE06 single point, 2 runs (56 atoms, 4 k-points, spin-polarised, cell with vacuum): 72 to 76 min each on 16 vCPUs (AMD EPYC).", "HSE06 single point (168 atoms, 1 k-point, spin-polarised, cell with vacuum): 59 min on 32 vCPUs (Intel Xeon).", "HSE06 single point, unfinished, 2 runs (56 atoms, 6 k-points, spin-polarised, cell with vacuum): 5.0 h each on 16 vCPUs (AMD EPYC).", "Together these used 269 vCPU-hours.", "These runs were for 5 cuts of its faces together."]}}